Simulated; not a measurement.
{"formula": "CaMg(CO3)2", "space_group": "R-3", "property": "relaxed structure and ground state", "method": {"name": "r²SCAN+rVV10", "program": "dft", "in_general": "The crystal is relaxed with density functional theory in a plane-wave PAW code, using r²SCAN+rVV10, with spin. That is r²SCAN, a meta-GGA functional, with the nonlocal rVV10 term for dispersion forces. DFT starts from a learned potential's guess (PET-MAD or PET-OMat) where that lies near the starting structure, and from the starting structure too where the guess goes far. A few collinear magnetic orders are tried wherever a moment survives, and the relaxation keeps the starting symmetry unless such an order lowers it. All this is at 0 K, for perfectly ordered crystals, without zero-point energy, spin–orbit coupling or a Hubbard U."}, "values": {"volume_Å3_per_atom": 10.51, "density_g_per_cm3": 2.91, "formation_energy_eV_per_atom": -2.374, "cohesive_energy_eV_per_atom": 6.03, "band_gap_eV": 5.86, "least_direct_gap_eV": 6.24, "magnetic_order": "none"}, "structure": {"cell": {"a": 4.8, "c": 15.807}, "sites": [["Ca", "3a", 0, 0, 0], ["Mg", "3b", 0, 0, 0.5], ["C", "6c", 0, 0, 0.2428], ["O", "18f", 0.0345, 0.2832, 0.2438]], "relaxed_in": "r²SCAN+rVV10", "starting_structure": "a measured one from the Crystallography Open Database", "before_relaxation": {"space_group": "R-3", "cell": {"a": 4.807, "c": 16.002}, "sites": [["Ca", "3a", 0, 0, 0], ["Mg", "3b", 0, 0, 0.5], ["C", "6c", 0, 0, 0.2429], ["O", "18f", 0.0354, 0.2834, 0.2439]]}}, "measured": ["Measured at 297 K: a = 4.807 Å and c = 16.002 Å (Reeder and Markgraf, American Mineralogist 71, 795, 1986; COD 9001004). The relaxed volume is 1.5% smaller. In the measured cell, the relaxed fractional coordinates put every atom within 0.01 Å of its measured place."], "notes_on_the_results": {"notes": ["Relaxed CaMg(CO₃)₂: space group R-3, 10 atoms in the primitive cell, 10.51 Å³ per atom, 2.91 g/cm³", "Neighbours: Ca has 6 O at 2.37 Å [CaO₆ octahedron]. Mg has 6 O at 2.07 Å [MgO₆ octahedron]. C has 3 O at 1.28 Å. O has 1 C at 1.28 Å, 1 Mg at 2.07 Å and 1 Ca at 2.37 Å. The shortest Ca–Mg distance is 3.82 Å.", "Formation energy: −2.374 eV per atom, from fcc Ca (space group Fm-3m), hcp Mg (space group P6_3/mmc), graphite (space group P6_3/mmc) and O₂ molecules.", "Cohesive energy: 6.03 eV per atom, from free atoms. The elements' own are Ca 2.21, Mg 1.82, C 7.71, O 2.85.", "Magnetism: no moments survive from a start with parallel spins.", "Band gap (r²SCAN+rVV10): 5.86 eV, indirect, from a point near k = (0.47, 0.09, 0.11) to a point near k = (0, 0, 1.17). The least direct gap is 6.24 eV, at the zone-boundary point k = (0, 0.5, 1). Here k is in the reciprocal axes of the conventional cell."]}, "run_times": {"this_calculation": ["r²SCAN+rVV10 single point, 2 runs (10 atoms): 10 s (432 k-points) and 38 s (98 k-points, spin-polarised) on 4 vCPUs (Intel Xeon).", "r²SCAN+rVV10 relaxation (10 atoms, 98 k-points, 6 steps): 59 s on 4 vCPUs (Intel Xeon).", "r²SCAN+rVV10 single point with band energies (10 atoms, 98 k-points, bands at 140 k-points): 4 s on 16 vCPUs (Intel Xeon).", "r²SCAN+rVV10 single point with band energies, 2 runs (10 atoms, 98 k-points): 10 s (bands at 26 k-points) and 15 s (bands at 60 k-points) on 4 vCPUs (Intel Xeon).", "Together these used 9.9 vCPU-minutes."]}}